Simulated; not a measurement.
{"formula": "Mg6AgAu5", "space_group": "Cmmm", "property": "optical response and colour of a metal", "method": {"name": "r²SCAN", "program": "dft", "known_error": "In our tests on 21 metals, its reflectance near 633 nm missed the measured one by 4 percentage points in the median, but by 19 to 28 in copper, TiN and AuAl₂, and in an earlier test by 38 in VN."}, "notes": ["The spectrum is that of independent particles, without local fields or spin–orbit coupling. The free electrons' damping isn't calculated, but taken as 0.1 eV. The transitions between bands are smeared by 0.1 eV, and their lifetimes, which would smooth peaks and dips, are left out.", "A reflectance is a flat surface's at normal incidence, and the colour is that of its mirror reflection in daylight. They and ε are means over polarisations. The film is free-standing and has that mean ε, and the sunlight is AM1.5G. The sphere is far smaller than the wavelength, and a value for a range is a mean over photon energy.", "r²SCAN puts the filled d bands of Au too high, so any transitions from them begin too low, in a true metal by some tenths of an eV.", "The lowest plasmon is taken as the first energy at which ε₁ rises through zero with an ε₂ under 2, or under 5 if that zero is sharp. The strongest peak of energy loss can lie far higher."], "values": {"unscreened_plasma_energy_of_free_electrons_eV": 8.14, "least_unscreened_plasma_energy_over_polarisations_eV": 8.0, "polarisation_of_plasmon_and_onset": "none, as they are those of the mean ε", "lowest_plasmon_eV": 7.79, "interband_onset_eV": null, "reflectance_percent": {"450 nm": 87, "550 nm": 87, "633 nm": 85, "650 nm": 85}, "permittivity_at_633_nm": {"ε1": -30, "ε2": 15}, "interband_ε2": {"0.5 eV": 45, "0.75 eV": 25, "1 eV": 21, "1.25 eV": 25, "1.5 eV": 31, "2 eV": 13, "3 eV": 2.7, "5 eV": 2.7}, "plasmonic_quality_−ε1/ε2_at_633_nm": 2.0, "colour_CIELAB": {"L*": 95, "a*": -1, "b*": 0, "C*": 1}, "sunlight_absorbed_by_an_opaque_piece_percent": 14, "daylight_through_a_10_nm_film_percent": 23, "width_of_hyperbolic_range_eV": 0.0, "absorption_of_a_small_sphere_in_water_um2_per_um3": {"400 to 700 nm": 7.6, "700 to 1350 nm": 2.2}, "mean_interband_ε2_from_800_to_2500_nm": 27}, "structure": {"cell": {"a": 4.649, "b": 13.975, "c": 6.488}, "sites": [["Mg", "4k", 0, 0, 0.2569], ["Mg", "8n", 0, 0.3312, 0.2494], ["Ag", "2b", 0.5, 0, 0], ["Au", "2c", 0.5, 0, 0.5], ["Au", "4i", 0, 0.1604, 0], ["Au", "4j", 0, 0.1684, 0.5]], "relaxed_in": "r²SCAN", "starting_structure": "a calculated one from the Alexandria database"}, "ground_state": {"method": "r²SCAN", "program": "dft", "energy_above_hull_meV_per_atom": 1, "magnetic_order": "none"}, "notes_on_the_results": {"notes": ["The free electrons' plasma energy is 8.14 eV (8.2 along a, 8.0 along b and 8.2 along c). With the transitions between bands, the lowest plasmon lies at 7.79 eV, where the mean ε₁ rises through zero and ε₂, with the free electrons' part, is 1.8. By axis, the lowest plasmons are: 7.81 eV along a, 7.75 eV along b and 7.82 eV along c.", "Up to 8 eV, the mean ε₂ of the transitions between bands has local peaks of 31 at 1.4 eV and 3.9 at 5.6 eV. It is already over 1 at 0.3 eV, the lowest energy that is looked at, so no onset is given. A clear window, in which it stays under 1 just above the plasmon, is looked for only where the plasmon lies under 5 eV.", "Between 0.5 and 5 eV, a small sphere of it in water absorbs with its most prominent peak at 4.01 eV, where its cross-section for each volume is 260 μm² per μm³ and ε is −3.4 + 1.6i for the polarisation that absorbs most. The sphere's plasmon needs ε₁ near −3.5 and a small ε₂.", "From 7.76 eV to 7.81 eV, ε₁ is negative for one polarisation and positive for another. But to count as hyperbolic it has to be larger in size than ε₂ in both, and no such range is 0.05 eV wide. Within that stretch it comes nearest at 7.79 eV, where ε is −0.01 + 1.8i along a, 0.02 + 1.9i along b and −0.02 + 1.8i along c."]}, "run_times": {"this_property": ["r²SCAN single point with independent-particle optics (12 atoms, 320 k-points, 80-point k-mesh for the optics, 153 bands, k·p interpolation between the k-points): 2.4 min on 4 vCPUs (AMD EPYC)."]}}